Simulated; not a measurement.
{"formula": "TaS2Br", "space_group": "Cmcm", "property": "relaxed structure and formation energy", "method": {"name": "r²SCAN+rVV10", "program": "dft", "known_error": "On layered crystals in our tests, it missed measured formation enthalpies by 0.08 eV per atom and volumes by 1.9% on average. Its competing phases and elements may have used any of our builds. Put on one zero, their energies agreed within 0.13 meV per atom in nine of ten, but about one magnetic run in fifty ended in another state."}, "notes": ["The values with spin–orbit coupling rest on a further run, with no atom moved. All the others leave it out.", "The hull is built from a list of measured and predicted phases of these elements, in the same method. Most of those were relaxed by a learned potential and then loosely by DFT, which in a few left the potential's cell as it was.", "In our tests the cohesive energies of 22 transition metals missed by 0.4 eV per atom on average, and a compound carries its elements' errors in proportion.", "The formation energy is relative to bcc Ta, orthorhombic S₈ and solid Br₂.", "Our list of phases has no other structure of this formula, so none was compared."], "caution": "Some of these results are doubtful; see the notes after them.", "values": {"formation_energy_eV_per_atom": -1.044, "energy_above_hull_meV_per_atom": 20, "cohesive_energy_eV_per_atom": 5.04, "band_gap_eV": 0.63, "gap_is_direct": true, "least_direct_gap_eV": 0.63, "density_g_per_cm3": 6.5, "volume_Å3_per_atom": 20.76, "magnetic_order": "none", "formation_energy_with_spin_orbit_eV_per_atom": -1.037, "band_gap_with_spin_orbit_eV": 0.62, "least_direct_gap_with_spin_orbit_eV": 0.62, "dimensions_of_bonding": 2, "is_polar": false, "nearest_neighbours_Å": {"Ta–S": 2.5, "Ta–Br": 2.69}, "neighbours": {"Ta": "6 S (4 at 2.50 and 2 at 2.62 Å) and 2 Br at 2.69 Å", "S": "3 Ta (2 at 2.50 and 1 at 2.62 Å) and 1 S at 2.72 Å", "Br": "2 Ta at 2.69 Å (79° apart)"}, "shortest_distances_of_other_pairs_Å": {"Ta–Ta": 3.41}, "lowest_mixture_of_other_formulas": [{"formula": "TaS3", "space_group": "P2_1/m", "share_of_atoms": 0.4, "formation_energy_eV_per_atom": -0.964, "structure_is_from": "the Materials Project"}, {"formula": "TaBr5", "space_group": "Pnma", "share_of_atoms": 0.3, "formation_energy_eV_per_atom": -1.05, "structure_is_from": "the Materials Project"}, {"formula": "TaS2", "space_group": "P6_3/mmc", "share_of_atoms": 0.3, "formation_energy_eV_per_atom": -1.209, "structure_is_from": "the Materials Project"}], "energy_above_that_mixture_meV_per_atom": 20}, "structure": {"cell": {"a": 3.415, "b": 12.758, "c": 7.625}, "sites": [["Ta", "4c", 0, 0.2391, 0.25], ["S", "8f", 0, 0.1659, 0.5715], ["Br", "4c", 0, 0.5759, 0.25]], "relaxed_in": "r²SCAN+rVV10", "before_relaxation": {"source": "a calculated one from the Alexandria database", "space_group": "Cmcm", "cell": {"a": 3.435, "b": 14.319, "c": 7.673}, "sites": [["Ta", "4c", 0, 0.2398, 0.25], ["S", "8f", 0, 0.1753, 0.5721], ["Br", "4c", 0, 0.5928, 0.25]]}}, "notes_on_the_results": {"notes": ["DFT reaches this structure both by itself and after a learned potential has taken the relaxation's first steps. No distortion of lower symmetry was looked for, except any that an order of spins or orbitals brings, so the crystal may be unstable against one.", "With a gap as narrow as this crystal's, r²SCAN+rVV10 can put the wrong valley lowest, as it does in Ge.", "Through its 6 S and 2 Br, Ta shares faces with 2 Ta, and edges with 4 Ta.", "The strongest bonds, judged by their lengths, form layers, and the shortest contact between those is S–Br at 3.78 Å.", "No moments survive from a start with parallel spins.", "The band gap is direct, at Γ.", "At its size, the gap in r²SCAN+rVV10 is typically 20 to 40% too narrow, by our tests, and can be under half the real one."]}, "run_times": {"relaxation_and_ground_state": ["The learned potential PET-MAD, first guess at the structure, which DFT may not use (8 atoms): 16 s on 4 vCPUs (AMD EPYC).", "r²SCAN+rVV10 single point, 5 runs (8 atoms): from 9 s (81 k-points, spin-polarised) to 16 s (320 k-points) on 4 vCPUs (Intel Xeon), summing to 56 s.", "r²SCAN+rVV10 relaxation, 2 runs (8 atoms): 8 s (270 k-points, 2 steps) and 11 s (120 k-points, 8 steps) on 16 vCPUs (Intel Xeon).", "r²SCAN+rVV10 relaxation, 2 runs (8 atoms): 13 s (81 k-points, 4 steps) and 14 s (60 k-points, 7 steps) on 4 vCPUs (Intel Xeon).", "r²SCAN+rVV10 single point with band energies (8 atoms, 144 k-points, bands at 190 k-points): 7 s on 16 vCPUs (Intel Xeon).", "r²SCAN+rVV10 single point with band energies (8 atoms, 144 k-points, bands at 19 k-points): 12 s on 4 vCPUs (Intel Xeon).", "r²SCAN+rVV10+SOC single point with band energies (8 atoms, 80 k-points, bands at 10 k-points): 7 s on 16 vCPUs (Intel Xeon).", "Together these used 16 vCPU-minutes."]}}